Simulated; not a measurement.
{"formula": "MgGa2SnAs4", "space_group": "I-42m", "property": "point defect", "of": {"defect": "O on As's site"}, "method": {"name": "r²SCAN+rVV10 supercell at one k-point, searched from several starting structures in PBEsol, corrected for its size, and set against HSE06's band edges", "program": "VASP 6.6.1, with our DFT code for the band edges and the permittivity, and pydefect 0.10.1 for the correction", "known_error": "Twenty donors' levels were 0.15 eV from measured ones on average, but the seven deeper than 0.1 eV were 0.4 off and the worst 1.4; formation energies were 0.5 eV off for Schottky and Frenkel pairs, nearly all in halides, and a like calculation of neutral oxygen vacancies was 0.8 eV off."}, "notes": ["Charges from +1 to −3 were calculated, in a supercell of 48 atoms whose images lie 10.9 Å apart. There, at one mean-value k-point, away from Γ, VASP relaxed 20 defect structures with PBEsol, and then, with r²SCAN+rVV10, the best at each charge that the defect held. A relaxation stops, often at its first step in the second functional, once it is predicted to gain under 4 meV more in the first or 8 meV in the second, and that gain is counted. One that runs out of steps may have up to 50 meV left. The size correction (after Kumagai and Oba) uses a static permittivity of 13.2 to 13.4 by axis.", "O₂ is taken as no richer than at 1000 K and 1 bar, and all else is at 0 K.", "The remaining notes are on the crystal's structure and ground state.", "With spin–orbit coupling a gap in r²SCAN+rVV10 is usually too narrow, so it needn't be nearer the real one than the gap without."], "caution": "Some of these results are doubtful; see the notes after them.", "values": {"host_band_gap_eV": 1.17, "stable_charges": [1, -1], "transition_levels": [{"charges": "+1/-1", "above_valence_band_eV": 0.63, "below_conduction_band_eV": 0.54}], "formation_energy_with_fermi_level_at_valence_band_top_eV": {"+1": 2.52, "0": 3.34, "-1": 3.78, "-2": 5.73}, "formation_energy_with_fermi_level_in_mid_gap_eV": 3.1, "growth_for_these_energies": {"favours_the_defect": "most", "chemical_potentials_from_elements_at_0_K_eV": {"O": -4.65, "As": -0.03}, "in_equilibrium_with": ["the phases into which the crystal would decompose, in its place", "solid MgSnAs₂ from the Materials Project", "solid SnAs from the Materials Project", "solid MgO from the Materials Project"]}, "capture_of_a_carrier": {"charge_before": 0, "captures": "electron", "zero_phonon_line_eV": 0.73, "relaxation_energy_eV": 0.44, "mean_phonon_energy_meV": 22, "huang_rhys_factor": 20.4, "classical_barrier_to_nonradiative_capture_eV": 0.05, "emission_peak_if_radiative_eV": null, "emission_width_at_300_K_eV": null}}, "structure": {"cell": {"a": 5.819, "c": 11.735}, "sites": [["Mg", "2a", 0, 0, 0], ["Ga", "4d", 0, 0.5, 0.25], ["Sn", "2b", 0, 0, 0.5], ["As", "8i", 0.2471, 0.2471, 0.1333]], "relaxed_in": "r²SCAN+rVV10", "starting_structure": "a calculated one from the Alexandria database"}, "ground_state": {"method": "r²SCAN+rVV10", "program": "our DFT code", "energy_above_hull_meV_per_atom": 24, "magnetic_order": "none"}, "notes_on_the_results": {"notes": ["Aligned by the mean electrostatic potential, HSE06's valence-band top lies 0.17 eV below r²SCAN+rVV10's, and its conduction-band bottom 0.19 eV above r²SCAN+rVV10's, whose gap is 0.81 eV with the supercell's settings. These values leave out spin–orbit coupling, which narrows the ground state's gap by 0.10 eV. Unless it is said below, a deep level stays put while those edges move, so its depth changes by that edge's shift.", "The level (+1/−1) takes more than one electron at once (negative U), and there the charge 0 lies 0.19 eV higher.", "At a charge of +1, it has 1 Ga at 1.98 Å, 1 Mg at 2.00 Å and 1 Sn at 2.13 Å, where As had 2 Ga at 2.47 Å, 1 Mg at 2.57 Å and 1 Sn at 2.60 Å (of which 1 Ga is now 3.73 Å away), and lies 0.7 Å off the site. At a charge of −1, it has 2 Ga at 1.96 Å and 1 Mg at 2.02 Å, where As had 2 Ga at 2.47 Å, 1 Mg at 2.57 Å and 1 Sn at 2.60 Å (of which 1 Sn is now 3.12 Å away), and lies 0.8 Å off the site, and one Mg atom has moved 0.9 Å towards the defect's site.", "These energies put the crystal 24 meV per atom above its competing phases of other formulas, which is within the functional's error, so it is taken as level with them, which narrows the chemical potentials' range or fixes them.", "At a charge of 0 the defect can capture an electron from the conduction-band bottom, which frees 0.73 eV. The atoms then move, by 4.7 amu^½ Å in mass-weighted distance, and give 0.44 eV to phonons, so the emission peaks at 0.28 eV. Of that relaxation, 0.03 eV is the correction for the cell's size, mostly for the ions' polarisation beyond it. The motion and its forces are only those within the cell. By the forces that set off that motion, the phonons' mean energy is 22 meV, and so the Huang–Rhys factor is 20. That makes the band 0.23 eV wide at half its height in the cold, and 0.37 eV at 300 K. The two states' parabolas cross 0.05 eV up, which is the classical barrier to capture without light. Any error in HSE06's gap passes into these energies. This capture is at the level (0/−1), 0.44 eV above the valence-band top and 0.73 eV below the conduction-band bottom. That isn't among the levels above, since the state at a charge of 0 misses being stable by 0.19 eV where it comes nearest. In that state, with one unpaired electron and 40% of the atoms' spin on one Sn, it has 2 Ga at 2.00 Å and 1 Mg at 2.03 Å, where As had 2 Ga at 2.47 Å, 1 Mg at 2.57 Å and 1 Sn at 2.60 Å (of which 1 Sn is now 3.01 Å away), and lies 0.5 Å off the site, and one Mg atom has moved 0.7 Å towards the defect's site. Stiff modes rule the phonons' mean energy, so the Huang–Rhys factor is a lower bound. By these energies so much of what the capture frees goes to phonons that it would hardly give light, so its peak and width are only for information. In our tests in GaN, this method's emission peaks were 0.15 to 0.9 eV too low.", "With the Fermi level at the valence-band top, the formation energy is 7.57 eV at a charge of −3. By these runs that charge is never stable, and in a larger cell the defect may not keep it.", "At a charge of −2, where it isn't stable, the last carriers may be the band's own, which only so small a cell holds near the defect. Only the nearest neighbours are listed, so longer bonds may be left out.", "The remaining notes are on the crystal's structure and ground state.", "At its size, the gap in r²SCAN+rVV10 is typically 20 to 40% too narrow, by our tests, and can be under half the real one."]}, "run_times": {"this_property": ["Our DFT code, r²SCAN single point, 2 runs (8 atoms): 5 s (75 k-points) and 13 s (200 k-points) on 4 vCPUs (Intel Xeon).", "Our DFT code, r²SCAN single point with band energies, 3 runs (8 atoms): from 6 s (5×5×5 k-mesh, bands at 4 k-points) to 12 s (147 k-points, bands at 70 k-points) on 4 vCPUs, summing to 28 s.", "Our DFT code, HSE06 single point with band energies (8 atoms, 75 k-points, bands at 1 k-point): 58 s on 16 vCPUs (Intel Xeon).", "Our DFT code, r²SCAN DFPT Γ-point phonons, permittivity and Born charges with their ground state (8 atoms, 147 k-points, further k-points of its own for the field's response): 62 s on 16 vCPUs (AMD EPYC).", "pydefect, finite-size charge corrections, 22 runs: 2 to 4 s each on 4 vCPUs, summing to 53 s.", "Its runs, timed or not, include those on the perfect crystal, and any on an element, but not those behind its hull of competing phases."]}}